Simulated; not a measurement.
{"formula": "PdPt2Sn4", "space_group": "R-3m", "property": "electron–phonon coupling and superconductivity", "method": {"name": "Harmonic phonons and their coupling to the electrons by linear response in PBEsol, with spin–orbit coupling, and then the isotropic Eliashberg equations, with an assumed μ* of 0.13, the conventional value (arXiv:cond-mat/9604124), which we take at the phonons' root mean square energy", "program": "dft", "known_error": "In our tests on 11 heavy superconductors it gave 0.4 to 3.4 times the measured transition temperatures, and typically 0.8 times."}, "notes": ["The mesh of phonons stands for a supercell 14 Å wide. The electrons' smearing of 0.4 eV, with which the phonons were calculated, can hide a weak charge-density wave. For the sums over the Fermi surface, the phonons and their coupling were interpolated onto a much denser mesh.", "The anisotropic transition temperature is from equations that let the gap vary over the Fermi surface, and follow the density of states away from the Fermi level.", "With an eighth of the points on the mesh for the Fermi surface, λ comes out within 1%. The full mesh's density of states is within 3% of the converged one. The phonons' own mesh wasn't refined. At q = (0, 0, 1.5) and q = (0.5, 0, 0.5) in the reciprocal axes of the cell that is given, where a distortion would double the primitive cell, the phonons are merely interpolated, so an instability there could be missed.", "A transition temperature of zero means that none was found down to 0.1 K.", "It's in PBEsol since we don't run r²SCAN's linear response with spin–orbit coupling."], "caution": "Some of these results are doubtful; see the notes after them.", "values": {"electron_phonon_coupling_lambda": 0.37, "lambda_by_the_element_that_moves": {"Pd": 0.06, "Pt": 0.13, "Sn": 0.18}, "three_lowest_branches_share_of_lambda_percent": 36, "most_strongly_coupled_share_of_the_zone_that_gives_half_of_lambda_percent": 42, "superconducting_temperature_K": 0.0, "superconducting_temperature_at_other_mu_star_K": {"0.10": 0.25, "0.16": 0}, "superconducting_temperature_anisotropic_K": 0.1, "sommerfeld_coefficient_with_phonon_enhancement_mJ_per_K2_per_mol_of_formula_units": 7.3, "states_of_both_spins_at_fermi_level_per_eV_per_atom": 0.32, "plasma_energy_eV": 5.8, "root_mean_square_fermi_speed_1e6_m_per_s": 0.92, "coupling_weighted_logarithmic_mean_phonon_energy_meV": 9.3, "coupling_weighted_root_mean_square_phonon_energy_meV": 12, "lambda_times_mean_square_phonon_energy_meV2": 51, "phonon_energy_below_which_half_of_lambda_lies_meV": 8.5, "highest_phonon_energy_meV": 25}, "structure": {"cell": {"a": 4.296, "c": 27.89}, "sites": [["Pd", "3a", 0, 0, 0], ["Pt", "6c", 0, 0, 0.0984], ["Sn", "6c", 0, 0, 0.2001], ["Sn", "6c", 0, 0, 0.3808]], "relaxed_in": "r²SCAN", "starting_structure": "a calculated one from the Alexandria database"}, "ground_state": {"method": "r²SCAN", "program": "dft", "energy_above_hull_meV_per_atom": 7, "magnetic_order": "none"}, "notes_on_the_results": {"notes": ["The values aren't for the structure given, but for the one to which it relaxes again in PBEsol without spin–orbit coupling, where its volume is 1.4% smaller."]}, "run_times": {"this_property": ["PBEsol single point, 2 runs (7 atoms): 3 s (81 k-points) and 7 s (722 k-points) on 4 vCPUs (Intel Xeon).", "PBEsol relaxation (7 atoms, 338 k-points, 5 steps): 13 s on 4 vCPUs (Intel Xeon).", "PBEsol+SOC DFPT electron–phonon coupling with its ground state, Boltzmann resistivity and Eliashberg equations (7 atoms, 128 k-points, 16-point q-mesh, 3,456-point fine k- and q-mesh): 27 min on 60 vCPUs (Intel Xeon).", "Together these used 27 vCPU-hours."]}}